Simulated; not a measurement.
{"series": "Guests put into the same voids of amorphous Pd₇₈Cu₆Si₁₆, in which only the guest changes", "guest": "Pt", "host": "amorphous Pd₇₈Cu₆Si₁₆", "what": "One extra Pt atom, put in turn into each cell's roomiest void and the roomiest that lies 4.5 Å or more from that, and the lowest way that was found out of the place in which it comes to rest. That can be the site of a host atom, which it has pushed away. These are single hops, often uphill or with neighbours moving too, and not a path across the film.", "method": "Plane-wave PAW DFT in our DFT code, in neutral cells at the host's own lattice, with a Gaussian smearing of 0.1 eV and no vibrational terms. r²SCAN relaxed the atoms to about 0.025 eV/Å, and ran climbing-image elastic bands to 0.06, at the one k-point (¼, ¼, ¼) and without the program's default test that a top has only one unstable direction. Its energies are single points with a search for lower electronic states, on a shifted 2×2×2 mesh, with a smooth cutoff centred on 570 eV, and are extrapolated to no smearing. PBEsol and RPBE have the same structures, scaled to the host's volume in that functional, with no relaxation or search of their own, so a very low barrier can come out negative. They start from r²SCAN's state, or for a foreign guest from V to Ni afresh, with a moment on it.", "search": "The learned potential PET-MAD-S 1.6 let the guest fall, up to six times, to any lower state that it found within 2 Å or behind a barrier under 0.3 eV. It then pulled it in up to 16 directions until it rested in a well 2 Å or more away, and relaxed up to six of those paths. r²SCAN ran up to four of the lowest. From r²SCAN's start, the learned potential PET-MAD then made bands to up to 32 points around the guest, and r²SCAN ran up to three of the lowest. Where r²SCAN met a lower start, both searches proposed again from there, for up to six rounds in all. r²SCAN's lowest band from the last start that moves the guest 1.8 Å or more is given, with any that ends in a well preferred.", "definitions": "The solution energy is the cell's with the guest, less the host's and that of an atom of the guest's element. Where the host relaxed to a lower state once the guest was taken out, that state is the reference (host_settled_by_eV). The barrier is the path's top over its start, and the top over the element is the sum of those two. Any settling of the glass along the path counts in its top and end. An element's reference is its crystal, relaxed in each functional: face-centred cubic Pt. A rate is (kT/h) exp(−barrier/kT), with that prefactor assumed, for a guest that is already at the start. It ignores the hop back, and so is no rate of diffusion. Neighbours lie within 0.45 Å of the sum of the two covalent radii. Charges and volumes are Bader's, and are null where the program warned of unstable basins at or beside the guest, and for Be, whose charges proved erratic. Moments are Hirshfeld's, and in a host that is otherwise no magnet a small one on the cell alone may be an artefact. atoms_near lists those within 3.6 Å of the guest, by their x, y and z from it in Å. band is at the one k-point, and gives each image's distance of the guest from its start in Å, and its energy in eV. Of the other bands, an unfinished one was usually stopped as too high, so its top is no saddle, and one to no well ends under 0.05 eV below its top. band's_warnings are the program's own codes. estimated_change_at_a_relaxed_volume_eV comes from the pressures and the bulk modulus, and isn't included in any value.", "lab_check": "This missed its check. In 16 scored cases in Pd–Cu–Si and Fe–Ni–B glasses, the main method's mean barrier was on average 58% from the measured activation energy of diffusion (as tabulated by Faupel et al., Rev. Mod. Phys., 2003), and too low in all, where our mark was 25%. So these single hops' barriers and rates shouldn't be taken for those of long-range diffusion. Changes between guests in one glass were off by a mean of 0.84 eV, or 95% of their measured size, and 29 of the 45 over 0.3 eV had the right sign. No solution energy was checked.", "known_errors": "Sites differ, so in nitrides and carbides a case's mean solution energy has a standard error of about 0.24 eV (34% of its typical size), and its mean barrier one of 0.23 eV (18%). In other hosts those are 0.16 eV (26%) and 0.18 eV (16%). A missed path leaves a barrier too high, and a missed site leaves a solution energy too high and usually its barrier too low. A settling of the glass that no run exposed counts as binding, and leaves a solution energy too low. The later rounds of the search lowered the first round's top by over 0.1 eV in 161 of 791 voids. In 5% of hops the motion across the top is chiefly the host's, so the barrier of the guest's own step may differ. In 15 cases, a search twice as hard from another seed moved 90 solution energies by a mean of 0.24 eV (31% of their mean size): 22 down and 14 up by over 0.1 eV, and at worst by 2.0. It moved 88 barriers by a mean of 0.29 eV (22% of their mean size): 22 down and 24 up by over 0.1 eV, and at worst by 2.5. It moved those 15 cases' mean barriers by a mean of 0.16 eV (12% of their mean size). Going from the one k-point to the mesh moved 1309 barriers of voids and vacancies by a mean of 0.05 eV (5% of their mean size), and a 3×3×3 mesh then moved 16 voids' barriers by a mean of 0.02 eV (1% of their mean size). VASP's r²SCAN, on the same structures, differed from 23 barriers by a mean of 0.005 eV (0.5% of their mean size). The test of a top's order left 13 voids' barriers unchanged, 12 of them in metallic glasses. Three more, in trial cells of nitrides, gave no comparison, as the repeat found a lower start. No larger cell was tried.", "the_host": {"cells": "3 periodic cells with no surface, chosen from four or five for a low energy and no strong Bragg peak, though so small a cell can be partly ordered or demixed. Learned potentials quenched them from the melt (NEP89, under 1 GPa, at about 2 and 30 K/ps). The learned PET-MAD-S 1.6 annealed each briefly and kept whichever of 480 or more local disturbances, swaps of unlike atoms among them, lowered it, and r²SCAN relaxed it to about zero stress. Such a glass can still settle further, and a deposited film can be more porous, less pure or crystalline.", "atoms_in_a_cell": {"Cu": 6, "Pd": 78, "Si": 16}, "in_r²SCAN_without_spin": {"density_g_cm3": 10.33, "one_cell's_rough_bulk_modulus_GPa": 170, "states_at_the_Fermi_level_per_eV_and_atom": 0.42, "mean_Bader_charges_e": {"Cu": 0.23, "Pd": -0.25, "Si": 1.13}}}, "over_the_voids": {"solution_energy_eV": {"count": 6, "mean": {"r²SCAN": 0.36, "PBEsol": 0.34, "RPBE": 0.35}, "r²SCAN's_range": [0.29, 0.53], "r²SCAN's_standard_error": 0.04, "methods'_agreement_beyond_0.05_eV": {"on_each_member's_sign": {"agree": 6, "disagree": 0}, "on_each_pair's_order": {"agree": 5, "disagree": 1, "too_close_to_tell": 9}}}, "barrier_eV": {"count": 6, "mean": {"r²SCAN": 0.77, "PBEsol": 0.78, "RPBE": 0.71}, "r²SCAN's_range": [0.52, 1.02], "r²SCAN's_standard_error": 0.09, "methods'_agreement_beyond_0.05_eV": {"on_each_member's_sign": {"agree": 6, "disagree": 0}, "on_each_pair's_order": {"agree": 13, "disagree": 0, "too_close_to_tell": 2}}}, "top_over_the_element_eV": {"count": 6, "mean": {"r²SCAN": 1.13, "PBEsol": 1.12, "RPBE": 1.06}, "r²SCAN's_range": [0.81, 1.33], "r²SCAN's_standard_error": 0.09, "methods'_agreement_beyond_0.05_eV": {"on_each_member's_sign": {"agree": 6, "disagree": 0}, "on_each_pair's_order": {"agree": 12, "disagree": 0, "too_close_to_tell": 3}}}}, "voids": [{"cell": 1, "took_the_site_of_a_host_atom": "Pd", "solution_energy_eV": {"r²SCAN": 0.29, "PBEsol": 0.15, "RPBE": 0.28}, "barrier_eV": {"r²SCAN": 0.52, "PBEsol": 0.6, "RPBE": 0.49}, "top_over_the_element_eV": {"r²SCAN": 0.81, "PBEsol": 0.75, "RPBE": 0.76}, "end_over_start_eV": {"r²SCAN": 0.32, "PBEsol": 0.47, "RPBE": 0.32}, "log10_of_the_hop's_rate_per_s": {"100 °C": {"r²SCAN": 5.8, "PBEsol": 4.8, "RPBE": 6.3, "spread": 1.5}, "400 °C": {"r²SCAN": 9.2, "PBEsol": 8.6, "RPBE": 9.5, "spread": 0.9}}, "in_r²SCAN": {"start's_distance_from_the_void_Å": 2.4, "at_the_start": {"neighbours": {"Pd": {"count": 11, "shortest_Å": 2.74, "mean_Å": 2.96}, "Si": {"count": 2, "shortest_Å": 2.34, "mean_Å": 2.44}}, "charge_e": -0.71, "volume_Å³": 19.6, "moment_μB": 0.0, "atoms_near": "Si 0.77 -0.48 2.15; Si -2.52 0.00 0.31; Pd -0.52 -1.07 -2.47; Pd 2.15 -0.51 -1.73; Pd -1.19 1.15 2.28; Pd -0.50 2.79 -0.06; Pd 2.05 1.89 -0.65; Pd -1.97 -2.19 -0.40; Pd -2.12 1.31 -1.68; Pd -1.73 -1.31 2.15; Pd 0.36 1.57 -2.70; Pd 1.34 2.11 1.95; Pd 3.05 -0.17 0.90; Pd 0.12 -3.09 1.40"}, "host_atoms_displaced_over_1_Å_at_the_start": {"Pd": 2}, "rise_in_the_cell's_pressure_on_insertion_GPa": 1.43, "estimated_change_at_a_relaxed_volume_eV": {"solution_energy": -0.05, "barrier": -0.02}, "at_the_top": {"neighbours": {"Pd": {"count": 9, "shortest_Å": 2.63, "mean_Å": 2.84}, "Si": {"count": 2, "shortest_Å": 2.32, "mean_Å": 2.38}}, "charge_e": -0.78, "volume_Å³": 19.0, "moment_μB": 0.0, "atoms_near": "Si 0.38 0.15 2.28; Si -2.35 0.63 -0.07; Pd 1.82 0.26 -1.87; Pd -1.13 -0.31 -2.44; Pd -1.04 1.98 1.58; Pd -0.31 -2.30 1.59; Pd 2.01 -2.02 -0.15; Pd 2.66 0.60 0.89; Pd -2.31 -1.70 -0.31; Pd 1.34 2.56 -0.53; Pd -2.18 -0.26 2.20; Pd -0.09 2.21 -2.82"}, "moving_most_across_the_top": "Pd, 2.7 Å from the guest", "at_the_end": {"neighbours": {"Pd": {"count": 10, "shortest_Å": 2.54, "mean_Å": 2.79}, "Si": {"count": 2, "shortest_Å": 2.48, "mean_Å": 2.49}}, "charge_e": -0.56, "volume_Å³": 17.1, "moment_μB": 0.0}, "jump_Å": 2.03, "neighbours_left_behind": 7, "other_atoms_that_moved_over_1_Å": ["Pd 2.5"], "band": [[0.0, 0.0], [0.2, 0.08], [0.6, 0.34], [0.8, 0.45], [1.0, 0.32], [1.1, 0.35], [1.2, 0.25], [1.1, 0.17], [1.2, 0.17], [1.7, 0.33], [2.0, 0.21]], "band's_warnings": ["neb_end_point"], "other_bands'_tops_eV": ["1.73", "1.70 (unfinished)", "1.90 (unfinished)"], "moved_with_spin": false, "rise_in_the_cell's_pressure_from_start_to_top_GPa": 0.27}}, {"cell": 1, "doubts": ["Some of these results are doubtful; see the notes after them."], "solution_energy_eV": {"r²SCAN": 0.38, "PBEsol": 0.53, "RPBE": 0.34}, "barrier_eV": {"r²SCAN": 0.52, "PBEsol": 0.29, "RPBE": 0.51}, "top_over_the_element_eV": {"r²SCAN": 0.9, "PBEsol": 0.82}, "end_over_start_eV": {"r²SCAN": 0.35, "PBEsol": 0.17, "RPBE": 0.35}, "log10_of_the_hop's_rate_per_s": {"100 °C": {"r²SCAN": 5.8, "PBEsol": 8.9, "RPBE": 6.1, "spread": 3.1}, "400 °C": {"r²SCAN": 9.2, "PBEsol": 10.9, "RPBE": 9.4, "spread": 1.7}}, "in_r²SCAN": {"start's_distance_from_the_void_Å": 2.6, "at_the_start": {"neighbours": {"Cu": {"count": 1, "shortest_Å": 2.58, "mean_Å": 2.58}, "Pd": {"count": 9, "shortest_Å": 2.64, "mean_Å": 2.81}, "Si": {"count": 1, "shortest_Å": 2.37, "mean_Å": 2.37}}, "charge_e": -0.62, "volume_Å³": 18.6, "moment_μB": 0.0, "atoms_near": "Si 0.26 -1.46 1.85; Cu -0.35 2.54 0.33; Pd 0.68 1.68 -1.92; Pd 0.95 1.02 2.27; Pd -1.92 -1.11 -1.49; Pd 0.60 -2.62 -0.37; Pd 2.62 -0.82 -0.36; Pd -2.53 0.60 0.95; Pd 0.79 -0.94 -2.59; Pd -2.06 1.71 -1.52; Pd -2.01 -2.02 1.25; Pd -1.34 -0.07 3.27"}, "host_atoms_displaced_over_1_Å_at_the_start": {"Pd": 2}, "rise_in_the_cell's_pressure_on_insertion_GPa": 2.29, "estimated_change_at_a_relaxed_volume_eV": {"solution_energy": -0.14, "barrier": 0.05}, "at_the_top": {"neighbours": {"Cu": {"count": 1, "shortest_Å": 2.52, "mean_Å": 2.52}, "Pd": {"count": 8, "shortest_Å": 2.65, "mean_Å": 2.78}, "Si": {"count": 1, "shortest_Å": 2.3, "mean_Å": 2.3}}, "charge_e": -0.68, "volume_Å³": 18.5, "moment_μB": 0.0, "atoms_near": "Si 1.07 0.91 -1.83; Cu -1.58 1.46 1.31; Pd 1.08 -2.20 1.01; Pd -2.12 -1.67 -0.12; Pd -1.34 0.26 -2.36; Pd 1.15 2.17 1.21; Pd 0.10 -2.32 -1.58; Pd -0.40 -0.38 2.78; Pd -0.31 2.67 -1.10; Pd 2.51 -0.91 -1.17; Pd 2.97 0.11 1.32; Pd -3.40 0.78 -0.57"}, "moving_most_across_the_top": "Si, 4.7 Å from the guest", "at_the_end": {"neighbours": {"Cu": {"count": 1, "shortest_Å": 2.52, "mean_Å": 2.52}, "Pd": {"count": 9, "shortest_Å": 2.66, "mean_Å": 2.81}, "Si": {"count": 1, "shortest_Å": 2.3, "mean_Å": 2.3}}, "charge_e": -0.69, "volume_Å³": 18.4, "moment_μB": 0.0}, "jump_Å": 2.14, "neighbours_left_behind": 5, "other_atoms_that_moved_over_1_Å": ["Pd 1.8", "Si 1.6", "Pd 1.5", "Pd 1.3", "Pd 1.2", "Pd 1.1"], "band": [[0.0, 0.0], [0.2, 0.07], [0.5, 0.24], [0.8, 0.37], [1.2, 0.46], [1.6, 0.25], [1.7, 0.16], [1.9, 0.25], [2.0, 0.41], [2.1, 0.57], [2.1, 0.48]], "other_bands'_tops_eV": ["0.99", "1.20", "1.07 (unfinished)", "1.41 (unfinished)"], "proposed_paths_that_gave_no_band": 1, "moved_with_spin": false, "rise_in_the_cell's_pressure_from_start_to_top_GPa": -0.44}, "notes_on_the_results": {"doubts": ["The motion across the top is chiefly that of other atoms, so the barrier of the hopping atom's own step may differ."]}}, {"cell": 2, "solution_energy_eV": {"r²SCAN": 0.29, "PBEsol": 0.3, "RPBE": 0.33}, "barrier_eV": {"r²SCAN": 0.92, "PBEsol": 0.9, "RPBE": 0.83}, "top_over_the_element_eV": {"r²SCAN": 1.21, "PBEsol": 1.2, "RPBE": 1.16}, "end_over_start_eV": {"r²SCAN": 0.0, "PBEsol": -0.01, "RPBE": -0.04}, "log10_of_the_hop's_rate_per_s": {"100 °C": {"r²SCAN": 0.5, "PBEsol": 0.7, "RPBE": 1.7, "spread": 1.2}, "400 °C": {"r²SCAN": 6.3, "PBEsol": 6.4, "RPBE": 6.9, "spread": 0.6}}, "in_r²SCAN": {"start's_distance_from_the_void_Å": 1.0, "at_the_start": {"neighbours": {"Pd": {"count": 10, "shortest_Å": 2.63, "mean_Å": 2.82}, "Si": {"count": 2, "shortest_Å": 2.33, "mean_Å": 2.34}}, "charge_e": -0.83, "volume_Å³": 17.8, "moment_μB": 0.0, "atoms_near": "Si 0.99 2.06 -0.45; Si 1.20 -1.99 0.38; Pd -1.80 -0.46 1.86; Pd -1.95 1.81 0.01; Pd 2.39 -0.42 -1.08; Pd -0.38 1.35 -2.33; Pd 0.92 -0.89 2.46; Pd -1.03 -2.64 -0.26; Pd -2.69 -0.58 -0.89; Pd -0.40 -1.31 -2.56; Pd 2.42 1.12 1.25; Pd 0.12 2.49 1.91"}, "host_atoms_displaced_over_1_Å_at_the_start": {"Pd": 1}, "rise_in_the_cell's_pressure_on_insertion_GPa": 1.78, "estimated_change_at_a_relaxed_volume_eV": {"solution_energy": -0.09, "barrier": -0.04}, "at_the_top": {"neighbours": {"Pd": {"count": 8, "shortest_Å": 2.56, "mean_Å": 2.64}, "Si": {"count": 1, "shortest_Å": 2.63, "mean_Å": 2.63}}, "charge_e": -0.33, "volume_Å³": 17.5, "moment_μB": 0.0, "atoms_near": "Pd 2.38 0.23 -0.90; Pd 0.89 -2.31 -0.64; Pd -2.33 0.12 -1.10; Pd -1.12 0.31 2.32; Pd -1.23 2.28 0.21; Pd 1.69 -0.67 1.87; Si 1.31 2.27 -0.05; Pd 0.26 1.81 -2.14; Pd 0.17 -0.75 -2.72; Si -2.73 -1.12 1.08; Pd 0.02 -2.75 2.20"}, "moving_most_across_the_top": "the guest", "at_the_end": {"neighbours": {"Cu": {"count": 1, "shortest_Å": 3.0, "mean_Å": 3.0}, "Pd": {"count": 9, "shortest_Å": 2.61, "mean_Å": 2.8}, "Si": {"count": 1, "shortest_Å": 2.32, "mean_Å": 2.32}}, "charge_e": -0.61, "volume_Å³": 18.5, "moment_μB": 0.0}, "jump_Å": 2.31, "neighbours_left_behind": 6, "other_atoms_that_moved_over_1_Å": ["Si 2.8", "Pd 1.9", "Pd 1.5", "Pd 1.2", "Pd 1.2"], "band": [[0.0, 0.0], [0.0, 0.48], [0.1, 0.64], [0.1, 0.71], [0.8, 0.97], [1.8, 0.43], [2.3, 0.2]], "other_bands'_tops_eV": ["1.01", "1.10", "1.11", "1.21", "1.15 (to no well)"], "moved_with_spin": false, "rise_in_the_cell's_pressure_from_start_to_top_GPa": 0.39}}, {"cell": 2, "took_the_site_of_a_host_atom": "Pd", "solution_energy_eV": {"r²SCAN": 0.35, "PBEsol": 0.37, "RPBE": 0.31}, "barrier_eV": {"r²SCAN": 0.98, "PBEsol": 1.02, "RPBE": 0.91}, "top_over_the_element_eV": {"r²SCAN": 1.32, "PBEsol": 1.39, "RPBE": 1.22}, "end_over_start_eV": {"r²SCAN": 0.33, "PBEsol": 0.54, "RPBE": 0.34}, "log10_of_the_hop's_rate_per_s": {"100 °C": {"r²SCAN": -0.3, "PBEsol": -0.8, "RPBE": 0.6, "spread": 1.4}, "400 °C": {"r²SCAN": 5.8, "PBEsol": 5.5, "RPBE": 6.3, "spread": 0.8}}, "in_r²SCAN": {"start's_distance_from_the_void_Å": 1.5, "at_the_start": {"neighbours": {"Cu": {"count": 1, "shortest_Å": 2.67, "mean_Å": 2.67}, "Pd": {"count": 10, "shortest_Å": 2.62, "mean_Å": 2.86}, "Si": {"count": 2, "shortest_Å": 2.39, "mean_Å": 2.47}}, "charge_e": -0.62, "volume_Å³": 17.6, "moment_μB": 0.0, "atoms_near": "Si 1.67 -1.49 -0.82; Si -2.17 1.04 0.84; Pd -2.24 0.13 -1.35; Pd 1.97 1.78 -0.18; Cu -0.41 -1.51 -2.17; Pd 0.89 0.95 2.38; Pd 0.89 -2.14 1.44; Pd -1.39 -0.66 2.38; Pd -1.53 -2.39 0.13; Pd 1.48 0.24 -2.53; Pd -0.59 2.87 0.81; Pd -0.50 2.28 -2.02; Pd 2.89 -0.49 1.11"}, "host_atoms_displaced_over_1_Å_at_the_start": {"Pd": 3}, "rise_in_the_cell's_pressure_on_insertion_GPa": 1.84, "estimated_change_at_a_relaxed_volume_eV": {"solution_energy": -0.09, "barrier": -0.04}, "at_the_top": {"neighbours": {"Pd": {"count": 9, "shortest_Å": 2.68, "mean_Å": 2.8}, "Si": {"count": 2, "shortest_Å": 2.31, "mean_Å": 2.52}}, "charge_e": -0.63, "volume_Å³": 18.1, "moment_μB": 0.0, "atoms_near": "Si -1.86 -1.07 0.86; Pd 2.55 -0.77 -0.27; Pd -0.33 0.56 -2.61; Pd -1.65 1.74 1.29; Si -1.18 2.25 -1.02; Pd 1.03 -1.13 2.33; Pd 0.39 -2.77 0.11; Pd 1.20 2.39 -0.94; Pd 2.06 1.30 1.49; Pd -1.64 -1.94 -1.43; Pd -2.78 0.45 -0.84; Si 2.09 0.65 -2.28; Si 0.39 1.02 3.25; Pd -1.60 -0.25 3.16"}, "moving_most_across_the_top": "the guest", "at_the_end": {"neighbours": {"Pd": {"count": 9, "shortest_Å": 2.75, "mean_Å": 2.87}, "Si": {"count": 3, "shortest_Å": 2.41, "mean_Å": 2.46}}, "charge_e": -0.74, "volume_Å³": 18.3, "moment_μB": 0.0}, "jump_Å": 2.96, "neighbours_left_behind": 8, "other_atoms_that_moved_over_1_Å": ["Pd 3.1", "Cu 3.0", "Pd 2.9", "Pd 2.8", "Pd 1.8", "Pd 1.3"], "band": [[0.0, 0.0], [0.3, 0.56], [1.1, 0.73], [1.8, 0.74], [1.7, 0.81], [2.1], [2.7, 0.66], [2.9, 0.2], [2.9, 0.62], [2.9, 0.61], [3.0, 0.27]], "band's_warnings": ["neb_end_point"], "other_bands'_tops_eV": ["1.46", "1.08 (unfinished)", "1.60 (unfinished)", "1.68 (unfinished)", "1.43 (unfinished)"], "moved_with_spin": false, "rise_in_the_cell's_pressure_from_start_to_top_GPa": 0.39}}, {"cell": 3, "solution_energy_eV": {"r²SCAN": 0.53, "PBEsol": 0.47, "RPBE": 0.56}, "barrier_eV": {"r²SCAN": 0.66, "PBEsol": 0.79, "RPBE": 0.57}, "top_over_the_element_eV": {"r²SCAN": 1.19, "PBEsol": 1.26, "RPBE": 1.13}, "end_over_start_eV": {"r²SCAN": -0.32, "PBEsol": -0.23, "RPBE": -0.47}, "log10_of_the_hop's_rate_per_s": {"100 °C": {"r²SCAN": 4.0, "PBEsol": 2.3, "RPBE": 5.2, "spread": 2.9}, "400 °C": {"r²SCAN": 8.2, "PBEsol": 7.3, "RPBE": 8.9, "spread": 1.6}}, "in_r²SCAN": {"start's_distance_from_the_void_Å": 0.4, "at_the_start": {"neighbours": {"Pd": {"count": 9, "shortest_Å": 2.61, "mean_Å": 2.73}, "Si": {"count": 1, "shortest_Å": 2.47, "mean_Å": 2.47}}, "charge_e": -0.44, "volume_Å³": 17.6, "moment_μB": 0.0, "atoms_near": "Si -1.34 -2.07 -0.04; Pd 1.19 1.82 1.43; Pd -2.61 0.01 0.03; Pd 1.14 -2.28 -0.61; Pd 1.53 -0.04 -2.16; Pd -0.74 2.43 -0.76; Pd -0.06 -1.85 1.98; Pd 2.79 -0.19 0.54; Pd -1.35 0.65 2.46; Pd -1.17 0.36 -2.68; Pd 2.20 2.46 -1.14; Si 2.19 -2.36 1.53"}, "host_atoms_displaced_over_1_Å_at_the_start": {}, "rise_in_the_cell's_pressure_on_insertion_GPa": 1.74, "estimated_change_at_a_relaxed_volume_eV": {"solution_energy": -0.08, "barrier": -0.04}, "at_the_top": {"neighbours": {"Pd": {"count": 7, "shortest_Å": 2.56, "mean_Å": 2.71}, "Si": {"count": 1, "shortest_Å": 2.31, "mean_Å": 2.31}}, "charge_e": -0.59, "volume_Å³": 18.8, "moment_μB": 0.0, "atoms_near": "Si -1.51 -1.58 0.77; Pd 1.91 0.83 -1.49; Pd -2.26 0.88 0.86; Pd 1.97 -1.67 0.37; Pd 0.31 -0.94 2.47; Pd -0.79 1.23 -2.26; Pd -2.35 -0.97 -1.37; Pd -0.38 2.93 -0.05; Pd -0.02 -1.24 -3.00; Pd -0.50 -3.12 -0.90; Pd 1.35 2.32 2.03; Pd 3.16 0.63 1.19"}, "moving_most_across_the_top": "the guest", "at_the_end": {"neighbours": {"Pd": {"count": 10, "shortest_Å": 2.64, "mean_Å": 2.75}, "Si": {"count": 1, "shortest_Å": 2.37, "mean_Å": 2.37}}, "charge_e": -0.6, "volume_Å³": 17.8, "moment_μB": 0.0}, "jump_Å": 2.1, "neighbours_left_behind": 4, "other_atoms_that_moved_over_1_Å": ["Pd 1.2", "Pd 1.1", "Si 1.1", "Pd 1.1", "Pd 1.0", "Cu 1.0"], "band": [[0.0, 0.0], [0.2, 0.13], [0.7, 0.52], [1.1, 0.64], [1.6, 0.46], [1.9, 0.17], [2.1, -0.03], [2.1, -0.07], [2.1, -0.1], [2.1, -0.11], [2.1, -0.19]], "other_bands'_tops_eV": ["0.73", "0.92 (unfinished)", "1.08 (unfinished)", "1.08 (unfinished)", "1.34 (unfinished)"], "moved_with_spin": false, "rise_in_the_cell's_pressure_from_start_to_top_GPa": 0.38}}, {"cell": 3, "solution_energy_eV": {"r²SCAN": 0.31, "PBEsol": 0.25, "RPBE": 0.31}, "barrier_eV": {"r²SCAN": 1.02, "PBEsol": 1.06, "RPBE": 0.95}, "top_over_the_element_eV": {"r²SCAN": 1.33, "PBEsol": 1.3, "RPBE": 1.26}, "end_over_start_eV": {"r²SCAN": 0.1, "PBEsol": 0.1, "RPBE": 0.15}, "log10_of_the_hop's_rate_per_s": {"100 °C": {"r²SCAN": -0.9, "PBEsol": -1.4, "RPBE": 0.0, "spread": 1.4}, "400 °C": {"r²SCAN": 5.5, "PBEsol": 5.2, "RPBE": 6.0, "spread": 0.8}}, "in_r²SCAN": {"start's_distance_from_the_void_Å": 1.2, "at_the_start": {"neighbours": {"Cu": {"count": 1, "shortest_Å": 2.85, "mean_Å": 2.85}, "Pd": {"count": 8, "shortest_Å": 2.62, "mean_Å": 2.77}, "Si": {"count": 2, "shortest_Å": 2.38, "mean_Å": 2.48}}, "charge_e": -0.64, "volume_Å³": 17.8, "moment_μB": 0.0, "atoms_near": "Si -2.18 0.47 0.85; Si 2.12 -0.74 1.28; Pd 1.58 -1.81 -1.05; Pd 1.47 1.60 1.48; Pd -1.53 0.92 -1.94; Pd -1.14 -2.19 -1.27; Pd -0.98 2.52 0.72; Pd -0.82 -0.28 2.69; Pd 0.49 -2.37 1.48; Cu 1.33 0.53 -2.46; Pd 1.01 2.61 -1.09; Pd 3.17 0.56 -0.52; Pd -2.24 -2.16 1.16"}, "host_atoms_displaced_over_1_Å_at_the_start": {"Pd": 1}, "rise_in_the_cell's_pressure_on_insertion_GPa": 1.61, "estimated_change_at_a_relaxed_volume_eV": {"solution_energy": -0.07, "barrier": -0.03}, "at_the_top": {"neighbours": {"Pd": {"count": 7, "shortest_Å": 2.58, "mean_Å": 2.67}, "Si": {"count": 2, "shortest_Å": 2.36, "mean_Å": 2.4}}, "charge_e": -0.73, "volume_Å³": 18.2, "moment_μB": 0.0, "atoms_near": "Si 2.29 0.14 0.55; Si -2.00 1.42 0.14; Pd 1.40 -0.39 -2.13; Pd -1.15 0.39 2.30; Pd -1.25 -1.12 -2.03; Pd 1.15 -1.60 1.80; Pd -0.70 1.62 -2.08; Pd -2.39 -1.27 0.41; Pd 1.30 2.39 0.45; Pd 1.71 1.02 2.72; Si -1.29 -1.99 2.52; Pd -0.65 -3.53 -0.01"}, "moving_most_across_the_top": "Pd, 2.7 Å from the guest", "at_the_end": {"neighbours": {"Pd": {"count": 8, "shortest_Å": 2.66, "mean_Å": 2.75}, "Si": {"count": 2, "shortest_Å": 2.36, "mean_Å": 2.46}}, "charge_e": -0.65, "volume_Å³": 18.3, "moment_μB": 0.0}, "jump_Å": 2.77, "neighbours_left_behind": 6, "other_atoms_that_moved_over_1_Å": ["Pd 2.4", "Pd 1.9", "Pd 1.3"], "band": [[0.0, 0.0], [0.2, 0.1], [0.5, 0.4], [0.7, 0.58], [1.0], [1.3, 0.94], [1.7, 0.89], [2.0, 0.87], [2.4, 0.54], [2.7, 0.2], [2.8, 0.06]], "other_bands'_tops_eV": ["0.94", "1.03", "1.11 (unfinished)", "1.13 (unfinished)", "1.39 (unfinished)"], "moved_with_spin": false, "rise_in_the_cell's_pressure_from_start_to_top_GPa": 0.31}}], "run_times": ["a search for paths on the learned potential PET-MAD-S 1.6 (101 atoms): 1,936 s on 16 vCPUs (Intel Xeon).", "r²SCAN relaxations and elastic bands in our DFT code, for a guest in a void, 13 runs (101 atoms): 39 to 136 s each on one H200.", "searches for saddles and their ends with the learned potential PET-MAD, and not DFT, 6 runs (101 atoms): 2,579 to 5,394 s each on 16 vCPUs (AMD EPYC, Intel Xeon).", "searches for lower electronic states, and single points in r²SCAN, PBEsol and RPBE, in our DFT code, 9 runs (100 to 101 atoms): 35 to 108 s each on one H200.", "a search for paths on the learned potential PET-MAD-S 1.6 (101 atoms): 2,099 s on 4 vCPUs (AMD EPYC).", "r²SCAN relaxation of an element's crystal in our DFT code (1 atoms): 10 s on 8 vCPUs (AMD EPYC).", "PBEsol relaxation of an element's crystal in our DFT code (1 atoms): 7 s on 8 vCPUs (AMD EPYC).", "RPBE relaxation of an element's crystal in our DFT code (1 atoms): 7 s on 8 vCPUs (AMD EPYC)."]}